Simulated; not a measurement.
{"step": "SiClI2* → SiClI* + I*", "face": "C54-TiSi₂(131)", "about": "Part of a network of reactions for the thermal atomic layer deposition of TiSi2 on itself. The slab was cut from the crystal at rev-vdW-DF2's lattice (a = 4.805, b = 8.267, c = 8.541 Å), and is 7.5 Å thick, with its lowest 50% of atoms held and Si and Ti outermost. In rev-vdW-DF2 its surface energy is 10% above that of the lowest face that was tried, (111), at chemical potentials midway between those of the film's equilibria with its two neighbouring solids. In rev-vdW-DF2's tests of this slab with Cl, CO and an adatom, a finer k-mesh than the energies' moved an energy of adsorption by up to 0.01 eV (0.8%), a wider cell (where the site was the same) by 0.008 eV (0.5%), and more held layers by 0.01 eV (0.7%), where the percentages are of those energies' mean size. By rev-vdW-DF2's static energies this ending would take up more Si even at the film's Si-poor limit, so a lone fragment here binds to a face that would probably be partly covered. The film is taken to be this form of the crystal, though it may grow in another, or be amorphous.", "method": "Plane-wave PAW DFT in our DFT code. rev-vdW-DF2 made the structures and vibrations, from starts that learned potentials proposed, and r²SCAN+rVV10, optB88-vdW and RPBE are single points on those structures. optB88-vdW is close kin to rev-vdW-DF2, so their agreement shows little, and RPBE has no dispersion, so it binds large fragments too weakly. A star marks what is adsorbed. Each fragment is alone in its cell on a clean face, where a film that grows is crowded and rough. Energies are electronic, with no zero-point energy unless they say so. The slab is Ti24Si48, with its lowest 36 atoms held, in a cell of 1.11 nm² by 25 Å, with a dipole correction. Its k-mesh is 2×2 shifted for structures and 3×3 shifted for energies, which are extrapolated from a Gaussian smearing of 0.2 eV. Each energy had a search for lower electronic states. rev-vdW-DF2's also tested for a magnet, and the other methods have spin only where it found one. Wavenumbers are with the slab held still, so by the reduced mass the stretch of a bond to one of its atoms is too low, by up to about half where that atom is much the lighter. Reactants and products are each at their lowest found, and apart, from runs that aren't among those timed here. Atoms count as bonded within 1.22 times the sum of their covalent radii plus 0.1 Å, and hollows of different stacking aren't told apart.", "search": "The learned potential PET-MAD began 18 scans and 40 guesses with the bonds half made, and refined the lowest, which it also tried at 24 other places. Another learned potential climbed from 32 copies of the lowest tops. DFT tried 1 of the lowest paths, and a lower one may exist. Moves between sites and conformers are taken to be faster than the step. One calculator jumped between all these structures, which is the likely cause of any warning on its trajectory's energy.", "known_errors": ["Against 15 barriers of small molecules on Ru, Rh, Ir and NiAl, derived from measurements (three are those of functionals that match molecular beams, one of them RPBE), the mean absolute error was 0.41 eV (46% of the mean size) in rev-vdW-DF2, 0.50 (55%) in r²SCAN+rVV10, 0.35 (39%) in optB88-vdW and 0.16 (18%) in RPBE. On average rev-vdW-DF2 put the 7 from the gas 0.56 eV (77%) too low, the 5 splittings on the surface 0.29 eV (31%) too low and the 3 recombinations 0.28 eV (22%) too high. In rev-vdW-DF2, 29 differences between them of over 0.2 eV (0.87 on average) were 58% off, and 86% had the right sign. So rev-vdW-DF2 missed our pass mark (0.2 eV and 25%, with differences under 50% off and 85% right in sign). RPBE met it. Trends between faces are barely tested. No measured case had a halogen, a precursor or a large ligand, or was on Mo or a silicide.", "A random 162 steps were searched again on PET-MAD alone, about three times as hard and from another seed. In rev-vdW-DF2 its top was over 0.1 eV lower (about 14% of a typical barrier) in 24, and that much higher in 11. Only 10 of the lower ones were converged saddles that lead to the products, and those were at most 0.5 eV lower.", "As a test of the program alone, VASP made r²SCAN+rVV10 single points on the same structures for 1099 steps of smaller fragments without spin. Its barriers differed from our DFT code's by a mean 0.004 eV (0.6% of their mean size), and by at most 0.03."], "outcome": "The top is a saddle that was converged on DFT's forces, with a negative curvature along its mode. DFT relaxations from its two sides gave the structures before and after it. Those could stop at 0.05 eV/Å, so either may be a shelf and no true minimum.", "top_above_the_reactants_eV": {"rev-vdW-DF2": 0.03, "r²SCAN+rVV10": 0.05, "optB88-vdW": 0.02, "RPBE": 0.05, "range": "0.03 eV, of values near zero (0.03 eV without RPBE)"}, "reaction_energy_eV": {"rev-vdW-DF2": -1.11, "r²SCAN+rVV10": -1.33, "optB88-vdW": -1.11, "RPBE": -1.13, "range": "0.22 eV, 19% of their mean size (0.22 eV without RPBE)", "signs": "agree"}, "rates": {"about": "By transition-state theory, at kT/h over the highest in free energy of the top and the two sides, with no tunnelling, diffusion or count of equivalent paths. Where two fragments meet, a constant is per site, and is to be multiplied by both coverages. The adsorbate's atoms vibrate harmonically on a rigid slab, with imaginary modes and those under 50 cm⁻¹ raised to that, which understates the entropy of what is loosely bound.", "°C": [200, 300, 400], "forward": {"rev-vdW-DF2_zero_point_change_to_the_top_eV": -0.01, "rev-vdW-DF2_prefactor_over_the_top_at_300_°C_per_s": "2.8e+12", "log10_rate_constant_per_s": {"rev-vdW-DF2": [12.1, 12.2, 12.2], "r²SCAN+rVV10": [12.0, 12.1, 12.1], "optB88-vdW": [12.3, 12.3, 12.3], "RPBE": [12.0, 12.1, 12.1], "range": [0.3, 0.2, 0.2], "range_without_RPBE": [0.3, 0.2, 0.2]}}, "backward": {"rev-vdW-DF2_zero_point_change_to_the_top_eV": -0.01, "rev-vdW-DF2_prefactor_over_the_top_at_300_°C_per_s": "7.6e+12", "log10_rate_constant_per_s": {"rev-vdW-DF2": [0.8, 2.9, 4.4], "r²SCAN+rVV10": [-1.7, 0.8, 2.6], "optB88-vdW": [0.9, 3.0, 4.5], "RPBE": [0.5, 2.6, 4.2], "range": [2.6, 2.2, 1.9], "range_without_RPBE": [2.6, 2.2, 1.9]}}}, "in_rev-vdW-DF2": {"apart": {"SiClI2*": "Si to 1 Si and 2 Ti; I to 1 Ti (×2)", "SiClI*": "Cl to 1 Ti; Si to 3 Si and 2 Ti; I to 1 Ti", "I*": "I to 1 Ti"}, "along_the_path": {"before": {"eV_against_the_top_on_the_structures_mesh": -0.03, "parting_Si2–I4_Å": 2.78, "bonded": "Si to 1 Si and 2 Ti; I to 1 Ti (×2)"}, "top": {"eV_against_the_top_on_the_structures_mesh": 0.0, "parting_Si2–I4_Å": 3.19, "bonded": "Si to 2 Ti; I to 1 Ti (×2)"}, "after": {"eV_against_the_top_on_the_structures_mesh": -0.25, "parting_Si2–I4_Å": 5.07, "bonded": "Si to 1 Si and 1 Ti; I to 1 Ti (×2)"}}, "at_the_top": {"bonds_to_the_slab_Å": {"Si2–Ti(s)": [2.46, 3.17], "I3–Ti(s)": [2.74], "I4–Ti(s)": [2.73]}, "own_bonds_Å": {"Cl1–Si2": 2.08, "Si2–I3": 2.78}, "bader_charge_e": -0.81, "bader_charges_e": {"Cl1": -0.73, "Si2": 0.78, "I3": -0.41, "I4": -0.45}, "work_function_eV": {"clean": 4.38, "with_it": 4.85}, "d_band_centre_of_the_bonded_atoms_when_clean_eV": 1.04, "largest_move_of_a_slab_atom_Å": 0.14, "wavenumbers_cm-1": "63i 30 35 39 59 87 102 106 121 141 216 501", "structure_Å": "Cl1 0.00 0.00 3.55; Si2 -0.73 0.82 1.77; I3 -1.02 3.41 2.75; I4 -3.81 0.56 2.59; Ti(s) -0.22 0.44 -0.60; Ti(s) -1.13 3.42 0.01; Ti(s) -4.76 0.19 0.06"}}, "run_times": ["a search for a fragment's poses with the learned potential PET-MAD (76 atoms): 492 s on 16 vCPUs (AMD EPYC).", "a search for a step's saddles with the learned potential PET-MAD (76 atoms): 606 s on 16 vCPUs (AMD EPYC).", "rev-vdW-DF2 search for a saddle and its ends in our DFT code, with the learned potential PET-MAD choosing the steps (76 atoms): 371 s on 16 vCPUs (Intel Xeon).", "rev-vdW-DF2 relaxation of a slab in our DFT code (72 atoms): 31 s on 16 vCPUs (AMD EPYC).", "rev-vdW-DF2 single point on a slab in our DFT code, with a search for lower electronic states, 3 runs (72 to 76 atoms): 14 to 344 s each on 16 vCPUs (AMD EPYC, Intel Xeon).", "r²SCAN+rVV10 single point on a slab in our DFT code, with a search for lower electronic states, 2 runs (72 to 76 atoms): 104 to 186 s each on 16 vCPUs (AMD EPYC, Intel Xeon).", "optB88-vdW single point on a slab in our DFT code, with a search for lower electronic states, 2 runs (72 to 76 atoms): 31 to 64 s each on 16 vCPUs (AMD EPYC, Intel Xeon).", "RPBE single point on a slab in our DFT code, with a search for lower electronic states, 2 runs (72 to 76 atoms): 40 to 41 s each on 16 vCPUs (Intel Xeon).", "searches for saddles and their ends with a learned potential, and not DFT (76 atoms): 17 s on one shared H100.", "rev-vdW-DF2 force constants of an adsorbate by finite differences in our DFT code (76 atoms): 224 s on 16 vCPUs (AMD EPYC)."]}